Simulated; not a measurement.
{"formula": "C8H24FeN2Se10Sn4", "space_group": "I-4", "property": "band gap and magnetic moments under pressure", "method": {"name": "r²SCAN+rVV10, from cells of slightly less and more volume with the shape and atoms relaxed, at 0 K", "program": "dft", "known_error": "In our tests of r²SCAN on nine mostly stiff crystals without moments, the gap's dE/d ln V was on average 1.0 eV from the measured one and its dE/dP 7 meV per GPa, though a soft crystal's error per GPa can be many times that, and those tests say nothing of a magnet's slopes."}, "notes": ["The slopes leave out spin–orbit coupling, which can change them.", "The remaining notes are on the crystal's structure and ground state.", "Without a U, the gap in r²SCAN+rVV10 of a compound with moments on an open d shell can be several times too narrow.", "r²SCAN+rVV10 can choose the wrong magnetic order, or give one to a crystal that really has none."], "caution": "Some of these results are doubtful; see the notes after them.", "values": {"gap_slope_with_pressure_meV_per_GPa": 12.3, "gap_slope_with_log_volume_eV": -0.18, "least_direct_gap_slope_with_log_volume_eV": -0.52, "log_moment_slope_with_log_volume": 0.02, "hydrostatic_bulk_modulus_GPa": 14.7}, "structure": {"cell": {"a": 9.816, "c": 15.344}, "sites": [["N", "2a", 0, 0, 0], ["N", "2c", 0, 0.5, 0.25], ["H", "8g", 0.0226, 0.15, 0.0963], ["H", "8g", 0.0556, 0.3624, 0.1519], ["H", "8g", 0.0528, 0.7066, 0.2354], ["H", "8g", 0.0649, 0.1384, 0.9029], ["H", "8g", 0.0943, 0.378, 0.3454], ["H", "8g", 0.1021, 0.8118, 0.0143], ["Fe", "2b", 0, 0, 0.5], ["Sn", "8g", 0.0793, 0.3097, 0.6563], ["C", "8g", 0.0325, 0.6194, 0.1934], ["C", "8g", 0.0593, 0.8906, 0.0562], ["Se", "4f", 0, 0.5, 0.5539], ["Se", "8g", 0.1153, 0.7811, 0.7489], ["Se", "8g", 0.118, 0.8165, 0.4266]], "relaxed_in": "r²SCAN+rVV10", "starting_structure": "a calculated one from the Materials Project"}, "ground_state": {"method": "r²SCAN+rVV10", "program": "dft", "energy_above_hull_meV_per_atom": 79, "band_gap_eV": 0.66, "band_gap_with_spin_orbit_eV": 0.66, "magnetic_order": "ferromagnetic", "kind_of_order_is_decided_in_this_method": false}, "notes_on_the_results": {"notes": ["With 2% less and more volume (steps of 0.02 in ln V), and the shape and atoms relaxed, in the same magnetic order, the pressure changes by +0.31 and −0.27 GPa, which is a bulk modulus of 14.7 GPa. Each 1% of volume changes a by 0.35% and c by 0.30%.", "The r²SCAN+rVV10 gap changes by +4 meV when squeezed and by −3 meV when stretched, so dE/d ln V is −0.18 eV and dE/dP is 12.3 meV per GPa.", "The least direct gap changes by +11 meV when squeezed and by −10 meV when stretched, so its dE/d ln V is −0.52 eV and its dE/dP is 35.3 meV per GPa.", "The integral of the spin density's size, which is 0.08 μB per atom, changes by −0.03% when squeezed and by +0.03% when stretched, so d ln m/d ln V is 0.02. The net moment doesn't change.", "A slope of under 1 eV in the volume is within the method's error, so even its sign is unsure.", "The remaining notes are on the crystal's structure and ground state.", "The magnetic order is undecided, since the lowest states are too close to rank with confidence. The spins lie 9.8 Å or more apart and hardly couple, so they would be paramagnetic at all but the lowest temperatures."]}, "run_times": {"this_property": ["r²SCAN+rVV10 relaxation in a fixed cell, 5 runs (49 atoms, 4×4×4 k-mesh, spin-polarised): from 60 s (1 step) to 2.7 min (7 steps) on 16 vCPUs, summing to 9.2 min.", "r²SCAN+rVV10 single point with band energies, 3 runs (49 atoms, 4×4×4 k-mesh, bands at 29 k-points, spin-polarised): 48 s to 1.8 min each on 16 vCPUs, summing to 3.8 min.", "Together these used 3.5 vCPU-hours."]}}